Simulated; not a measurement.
{"formula": "TaPtCu", "space_group": "P-6m2", "property": "electric field gradients and quadrupole couplings", "method": {"name": "r²SCAN", "program": "dft", "known_error": "These runs use's own PAW data, which differ from the ground state's."}, "notes": ["The gradients are for atoms at rest. Vzz is the tensor's principal value of largest size. A coupling is the size of eQVzz/h, for the isotope's tabulated quadrupole moment Q (Stone, IAEA, INDC(NDS)-0833, 2021).", "Spin–orbit coupling is left out, which can move the gradients at and beside Ta and Pt. In our tests it moved some heavy elements' by next to nothing, and Bi's in Bi₂Se₃ by over half.", "We haven't compared a gradient at Pt with measurement, so the known error doesn't cover it."], "caution": "Some of these results are doubtful; see the notes after them.", "values": {"sites": {"Ta": {"Vzz_1e21_V_per_m2": -1.48, "asymmetry": 0.0, "isotope": "181Ta", "quadrupole_coupling_size_MHz": 114, "highest_NQR_line_MHz": 24.4}, "Pt": {"Vzz_1e21_V_per_m2": 6.61, "asymmetry": 0.0, "Vzz_axis": "along c (towards a neighbouring Pt)"}, "Cu": {"Vzz_1e21_V_per_m2": 6.52, "asymmetry": 0.0, "isotope": "63Cu", "quadrupole_coupling_size_MHz": 34.7, "highest_NQR_line_MHz": 17.4}}}, "structure": {"cell": {"a": 4.338, "c": 2.72}, "sites": [["Ta", "1a", 0, 0, 0], ["Pt", "1d", "1/3", "2/3", 0.5], ["Cu", "1f", "2/3", "1/3", 0.5]], "relaxed_in": "r²SCAN", "starting_structure": "a calculated one from the Alexandria database"}, "ground_state": {"method": "r²SCAN", "program": "dft", "energy_above_hull_meV_per_atom": 50, "magnetic_order": "none"}, "notes_on_the_results": {"notes": ["By Löwdin's projections in the DFT code, Pt's d orbitals hold 8.89 electrons, and dxy + dx²−y² − (dxz + dyz)/2 − dz² is 0.00, with z along the axis of Vzz. These counts move charge from anions to cations, so they compare only between sites with like neighbours, and to about 0.03 electron. A positive imbalance makes Vzz more positive, but uneven p orbitals, which aren't counted, often outweigh it.", "The gradient at Pt is what is left of large parts that cancel.", "At Ta and Cu, a coarser mesh of k-points may change the gradient by up to a quarter, or by 0.04 × 10²¹ V/m² where it is small."]}, "run_times": {"this_property": ["r²SCAN single point with electric field gradients (3 atoms, 27,716 k-points): 64 s on 4 vCPUs (Intel Xeon).", "r²SCAN single point with electric field gradients on a coarser k-mesh as a check (3 atoms, 10,830 k-points): 51 s on 4 vCPUs (Intel Xeon).", "r²SCAN single point (3 atoms, 5,400 k-points): 26 s on 4 vCPUs (Intel Xeon).", "Together these used 9.4 vCPU-minutes."]}}